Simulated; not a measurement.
{"formula": "Ag2GaAlTe4", "space_group": "I-4", "property": "Pockels effect", "method": {"name": "r²SCAN perturbation theory for χ⁽²⁾, the Raman tensors and the Born charges, and r²SCAN+rVV10 finite displacements for the vibrations at Γ, in a clamped cell at 0 K and at low optical frequency", "program": "The DFT code, with our own scripts for combining those by Veithen, Gonze and Ghosez's formula", "known_error": "In our tests on three crystals whose gaps in r²SCAN are under 1.5 eV, CdSe's r was 0.9 times the measured one, GaAs's 1.4 times, and CuCl's had the wrong sign."}, "notes": ["r is in Voigt's notation, with x, y and z along a, b and c. Symmetry gives the entries that aren't listed, and all change sign in the inverted crystal.", "Each largest value is over all polarisations of the light and directions of the field. The field's sense, which isn't given, is the one that makes r positive, and its parts' signs follow that.", "A field E changes the refractive index n by −n³rE/2.", "The values leave out spin–orbit coupling.", "The remaining notes are on the crystal's structure and ground state.", "r²SCAN+rVV10 puts Cu's and Ag's filled d levels too high, so such a compound's gap is typically 0.6 to 1.1 eV too narrow, and can close.", "With spin–orbit coupling a gap in r²SCAN+rVV10 is usually too narrow, so it needn't be nearer the real one than the gap without."], "values": {"largest_r_pm_per_V": 6.59, "largest_n3r_pm_per_V": 169, "largest_n3r_over_the_permittivity_along_the_field_pm_per_V": 15.9, "of_the_largest_r": {"light_polarised": "at θ = 53° from z and φ = −42° from x", "field": "at θ = 58° from z and φ = −43° from x", "electrons_part_pm_per_V": 5.96, "ions_part_pm_per_V": 0.63, "clamped_permittivity_along_the_field": 10.6, "vibrations_that_give_most": [{"frequency_cm-1": 118, "part_pm_per_V": 0.31, "kinetic_energy": "56% on Ag and 36% on Te"}, {"frequency_cm-1": 138, "part_pm_per_V": 0.24, "kinetic_energy": "58% on Te and 41% on Ag"}, {"frequency_cm-1": 130, "part_pm_per_V": 0.17, "kinetic_energy": "58% on Te and 34% on Ag"}]}, "r_pm_per_V": {"r41": -5.8, "r63": -5.42, "r13": 0.56, "r51": 0.51}, "electrons_parts_pm_per_V": {"r41": -5.14, "r63": -5.12, "r13": 0.62, "r51": 0.62}, "ions_parts_pm_per_V": {"r41": -0.66, "r63": -0.31, "r13": -0.05, "r51": -0.11}, "refractive_indices_for_light_polarised": {"across c": 2.95, "along c": 2.943}}, "structure": {"cell": {"a": 6.338, "c": 12.03}, "sites": [["Ag", "2a", 0, 0, 0], ["Ag", "2c", 0, 0.5, 0.25], ["Ga", "2b", 0, 0, 0.5], ["Al", "2d", 0, 0.5, 0.75], ["Te", "8g", 0.2304, 0.25, 0.6254]], "relaxed_in": "r²SCAN+rVV10", "starting_structure": "a calculated one from the Open Quantum Materials Database"}, "ground_state": {"method": "r²SCAN+rVV10", "program": "dft", "energy_above_hull_meV_per_atom": 1, "magnetic_order": "none"}, "notes_on_the_results": {"notes": ["The electrons' response keeps r²SCAN's own gap, which is about 1.2 eV on its k-mesh, though a mesh can miss the band edges. The cell is clamped, as above its acoustic resonances, so the part that a piezoelectric strain adds is left out.", "The product n³r is largest for about the same light and field as r.", "The ratio of n³r to the clamped permittivity along the field is largest for about the same light and field as r."]}, "run_times": {"this_property": ["r²SCAN DFPT Raman tensors and χ⁽²⁾ with their ground state (8 atoms, 4×4×4 k-mesh, 640-point k-mesh for the field's response in a reduced basis): 1.9 h on 16 vCPUs (Intel Xeon).", "r²SCAN+rVV10 finite-difference Γ-point phonons with their ground state (8 atoms, 5×5×5 k-mesh): 7.6 min on 16 vCPUs (Intel Xeon).", "r²SCAN DFPT permittivity and Born charges with their ground state (8 atoms, 5×5×5 k-mesh, 6×6×6 k-mesh for the field's response in a reduced basis): 1.9 min on 16 vCPUs (AMD EPYC).", "Together these used 32 vCPU-hours."]}}